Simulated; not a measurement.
{"step": "CH2NH2* → CHNH2* + H*", "face": "Ni₂Al₃(10-11)", "about": "Part of a network of reactions for the thermal atomic layer deposition of Ni2Al3 on itself. The slab was cut from the crystal at rev-vdW-DF2's lattice (a = 4.023, c = 4.895 Å), and is 8.5 Å thick, with its lowest 56% of atoms held and Al outermost. In rev-vdW-DF2 it had the lowest surface energy of 27 endings of 9 low-index faces that aren't polar, each in its smallest cell, at chemical potentials midway between those of the film's equilibria with its two neighbouring solids. In rev-vdW-DF2's tests of this slab with Cl, CO and an adatom, a finer k-mesh than the energies' moved an energy of adsorption by up to 0.01 eV (0.9%), a wider cell (where the site was the same) by 0.01 eV (0.9%), and more held layers by 0.04 eV (2.9%), where the percentages are of those energies' mean size.", "method": "Plane-wave PAW DFT in our DFT code. rev-vdW-DF2 made the structures and vibrations, from starts that learned potentials proposed, and r²SCAN+rVV10, optB88-vdW and RPBE are single points on those structures. optB88-vdW is close kin to rev-vdW-DF2, so their agreement shows little, and RPBE has no dispersion, so it binds large fragments too weakly. A star marks what is adsorbed. Each fragment is alone in its cell on a clean face, where a film that grows is crowded and rough. Energies are electronic, with no zero-point energy unless they say so. The slab is Al60Ni30, with its lowest 50 atoms held, in a cell of 1.21 nm² by 25 Å, with a dipole correction. Its k-mesh is 2×2 shifted for structures and 3×3 for energies, which are extrapolated from a Gaussian smearing of 0.2 eV. Each energy had a search for lower electronic states. rev-vdW-DF2's also tested for a magnet, and the other methods have spin only where it found one. Wavenumbers are with the slab held still, so by the reduced mass the stretch of a bond to one of its atoms is too low, by up to about half where that atom is much the lighter. Reactants and products are each at their lowest found, and apart, from runs that aren't among those timed here. Atoms count as bonded within 1.22 times the sum of their covalent radii plus 0.1 Å, and hollows of different stacking aren't told apart.", "search": "The learned potential PET-MAD began 18 scans and 40 guesses with the bonds half made, and refined the lowest, which it also tried at 24 other places. Another learned potential climbed from 32 copies of the lowest tops. DFT tried 4 of the lowest paths, and a lower one may exist. Moves between sites and conformers are taken to be faster than the step. One calculator jumped between all these structures, which is the likely cause of any warning on its trajectory's energy.", "known_errors": ["Against 15 barriers of small molecules on Ru, Rh, Ir and NiAl, derived from measurements (three are those of functionals that match molecular beams, one of them RPBE), the mean absolute error was 0.41 eV (46% of the mean size) in rev-vdW-DF2, 0.50 (55%) in r²SCAN+rVV10, 0.35 (39%) in optB88-vdW and 0.16 (18%) in RPBE. On average rev-vdW-DF2 put the 7 from the gas 0.56 eV (77%) too low, the 5 splittings on the surface 0.29 eV (31%) too low and the 3 recombinations 0.28 eV (22%) too high. In rev-vdW-DF2, 29 differences between them of over 0.2 eV (0.87 on average) were 58% off, and 86% had the right sign. So rev-vdW-DF2 missed our pass mark (0.2 eV and 25%, with differences under 50% off and 85% right in sign). RPBE met it. Trends between faces are barely tested. No measured case had a halogen, a precursor or a large ligand, or was on Mo or a silicide.", "A random 162 steps were searched again on PET-MAD alone, about three times as hard and from another seed. In rev-vdW-DF2 its top was over 0.1 eV lower (about 14% of a typical barrier) in 24, and that much higher in 11. Only 10 of the lower ones were converged saddles that lead to the products, and those were at most 0.5 eV lower.", "As a test of the program alone, VASP made r²SCAN+rVV10 single points on the same structures for 1099 steps of smaller fragments without spin. Its barriers differed from our DFT code's by a mean 0.004 eV (0.6% of their mean size), and by at most 0.03."], "outcome": "The top is a saddle that was converged on DFT's forces, with a negative curvature along its mode. DFT relaxations from its two sides gave the structures before and after it. Those could stop at 0.05 eV/Å, so either may be a shelf and no true minimum.", "top_above_the_reactants_eV": {"rev-vdW-DF2": 1.6, "r²SCAN+rVV10": 1.74, "optB88-vdW": 1.59, "RPBE": 1.54, "range": "0.20 eV, 12% of their mean size (0.15 eV without RPBE)"}, "reaction_energy_eV": {"rev-vdW-DF2": 0.39, "r²SCAN+rVV10": 0.47, "optB88-vdW": 0.32, "RPBE": 0.41, "range": "0.15 eV, 38% of their mean size (0.15 eV without RPBE)", "signs": "agree"}, "rates": {"about": "By transition-state theory, at kT/h over the highest in free energy of the top and the two sides, with no tunnelling, diffusion or count of equivalent paths. Where two fragments meet, a constant is per site, and is to be multiplied by both coverages. The adsorbate's atoms vibrate harmonically on a rigid slab, with imaginary modes and those under 50 cm⁻¹ raised to that, which understates the entropy of what is loosely bound.", "°C": [200, 300, 400], "forward": {"rev-vdW-DF2_zero_point_change_to_the_top_eV": -0.19, "rev-vdW-DF2_prefactor_over_the_top_at_300_°C_per_s": "3.8e+13", "log10_rate_constant_per_s": {"rev-vdW-DF2": [-1.6, 1.1, 3.1], "r²SCAN+rVV10": [-3.1, -0.1, 2.0], "optB88-vdW": [-1.5, 1.3, 3.2], "RPBE": [-1.0, 1.6, 3.5], "range": [2.1, 1.7, 1.5], "range_without_RPBE": [1.6, 1.4, 1.2]}}, "backward": {"rev-vdW-DF2_zero_point_change_to_the_top_eV": -0.03, "rev-vdW-DF2_prefactor_over_the_top_at_300_°C_per_s": "5.9e+13", "log10_rate_constant_per_s": {"rev-vdW-DF2": [1.1, 3.4, 5.0], "r²SCAN+rVV10": [0.5, 2.9, 4.6], "optB88-vdW": [0.5, 2.9, 4.6], "RPBE": [2.0, 4.1, 5.6], "range": [1.5, 1.2, 1.0], "range_without_RPBE": [0.6, 0.5, 0.4]}}}, "in_rev-vdW-DF2": {"apart": {"CH2NH2*": "C to 1 Al; N to 1 Al", "CHNH2*": "C to 2 Al; N to 1 Al", "H*": "H to 1 Al"}, "along_the_path": {"before": {"eV_against_the_top_on_the_structures_mesh": -1.23, "parting_C1–H3_Å": 1.1, "bonded": "C to 1 Al; N to 1 Al"}, "top": {"eV_against_the_top_on_the_structures_mesh": 0.0, "parting_C1–H3_Å": 1.97, "bonded": "C to 1 Al; H to 1 Al"}, "after": {"eV_against_the_top_on_the_structures_mesh": -0.27, "parting_C1–H3_Å": 3.98, "bonded": "C to 2 Al; H to 1 Al"}}, "at_the_top": {"bonds_to_the_slab_Å": {"C1–Al(s)": [2.04], "H3–Al(s)": [1.67]}, "own_bonds_Å": {"C1–H2": 1.1, "C1–N4": 1.32, "N4–H5": 1.02, "N4–H6": 1.02}, "bader_charge_e": -0.89, "bader_charges_e": {"C1": 0.05, "H2": 0.04, "H3": -0.61, "N4": -1.14, "H5": 0.39, "H6": 0.39}, "work_function_eV": {"clean": 3.87, "with_it": 3.2}, "largest_move_of_a_slab_atom_Å": 0.36, "wavenumbers_cm-1": "364i 71 107 239 270 422 484 604 612 958 1050 1307 1353 1531 1597 3008 3323 3471", "structure_Å": "C1 0.00 0.00 2.13; H2 -0.82 -0.58 2.57; H3 0.70 -1.82 1.80; N4 0.77 0.58 3.04; H5 1.54 1.19 2.73; H6 0.73 0.35 4.03; Al(s) 0.03 0.49 0.15; Al(s) 0.68 -2.33 0.21"}}, "run_times": ["a search for a fragment's poses with the learned potential PET-MAD (96 atoms): 244 s on 16 vCPUs (AMD EPYC).", "a search for a step's saddles with the learned potential PET-MAD (96 atoms): 1,259 s on 16 vCPUs (Intel Xeon).", "rev-vdW-DF2 search for a saddle and its ends in our DFT code, with the learned potential PET-MAD choosing the steps, 2 runs (96 atoms): 703 to 1,141 s each on 16 vCPUs (AMD EPYC).", "rev-vdW-DF2 relaxation of a slab in our DFT code (90 atoms): 31 s on 16 vCPUs (AMD EPYC).", "rev-vdW-DF2 single point on a slab in our DFT code, with a search for lower electronic states, 3 runs (90 to 96 atoms): 43 to 650 s each on 16 vCPUs (AMD EPYC, Intel Xeon).", "r²SCAN+rVV10 single point on a slab in our DFT code, with a search for lower electronic states, 2 runs (90 to 96 atoms): 135 to 216 s each on 16 vCPUs (AMD EPYC).", "optB88-vdW single point on a slab in our DFT code, with a search for lower electronic states, 2 runs (90 to 96 atoms): 32 to 65 s each on 16 vCPUs (AMD EPYC, Intel Xeon).", "RPBE single point on a slab in our DFT code, with a search for lower electronic states, 2 runs (90 to 96 atoms): 42 to 48 s each on 16 vCPUs (AMD EPYC).", "searches for saddles and their ends with a learned potential, and not DFT (96 atoms): 14 s on one shared H100.", "rev-vdW-DF2 force constants of an adsorbate by finite differences in our DFT code (96 atoms): 1,003 s on 16 vCPUs (Intel Xeon)."]}